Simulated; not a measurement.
{"molecule": "TeMe(NEt2)", "what": "The cross section and rate for the ionisation of (diethylamido)(methyl)tellurium by electrons, with its polarisability, in the gas", "formula": "C5H13NTe", "ligands": {"Me": "methyl", "NEt2": "diethylamido"}, "about": "Each species is calculated as one molecule in vacuum, in its lowest form found. Molecules are chosen to fill series, and some have never been made.", "series": ["The ions of MMe(NEt2), in the gas", "The ions of Te(NEt2)X, in the gas", "The ions of TeMeX, in the gas"], "method": {"structure": "The lowest form found of the neutral, a singlet, from starts that the learned potential OrbMol-v2 proposed. It was relaxed in ωB97X-D3(BJ), in PySCF.", "cross_section": "The binary-encounter-Bethe (BEB) model of Kim and Rudd (Phys. Rev. A 50, 3954), a formula with no fitted constant, on the binding and kinetic energies of Hartree–Fock orbitals from PySCF 2.15.1. Those are in def2-TZVP. The level with the largest share (93%) of the orbital that ωB97X-D3(BJ)'s ion lacks is moved to ωB97M-V's vertical ionisation energy, as is any that lies above that, and the others keep Hartree–Fock's energies, which are often too deep. The rates depend strongly on those levels, so they're rougher than the peak. It's the total over all the ions that a collision gives, but leaves out excitation followed by autoionisation. Orbitals of like energies are listed together. Atoms beyond Ne have that basis uncontracted, and SBKJC core potentials, after Huo and Kim (Chem. Phys. Lett. 319, 576). Ionisation from those cores is left out.", "on_G₀W₀'s_levels": "The same sum, on ωB97X-D3(BJ)'s orbitals in that basis, with their binding energies from PySCF's G₀W₀ (density-fitted, by analytic continuation), and with no level moved. Each estimates a band of the photoelectron spectrum, without spin–orbit coupling, though beyond about 20 eV a real band often breaks up into satellites. Levels that DFT puts deeper than 40 eV only keep DFT's energies, and are marked so. A level's make-up is Löwdin's, in the free atoms' orbitals.", "dipole_and_polarisability": "ωB97M-V without its VV10 term, in PySCF, with all electrons in x2c-TZVPPall and diffuse functions. The polarisability is the electronic part alone, from the dipole in small static fields."}, "checks_against_measurements": ["On 13 measured peak cross sections of main-group molecules (etchants, CO2 and halides of Si, Ga, Ge and Sn), BEB on Hartree–Fock's levels is off by a mean of 1.54 Å² (20.6%), and it misses the limits that were set beforehand (20% in values, 50% in their differences, and 85% of those with the right sign). Its mean signed error is -9.8%, and its largest is 3.71 Å². Its differences between related molecules are 38% off, and 10 of the 11 that are clearly not zero have the right sign. On those 13, BEB on G₀W₀'s levels is off by 22.7%, and misses the limits too. On 7 more (alcohols, oxides of nitrogen and C2H2), which are too few to judge, the two are off by 12.5% and 20.6%, or 16.1% and 19.5% with a rough value for SiMe4.", "The rates, and the cross sections away from the peak, aren't checked.", "On 240 measured photoelectron bands up to 20 eV, of 50 small closed-shell molecules with no metal (matched in order), G₀W₀ is off by a mean of 0.24 eV (1.6%) and at most 1.0 eV, which passes the limit of 3% that was set beforehand. On 58 measured first bands of closed shells, many with heavy atoms, G₀W₀ is off by a mean of 0.15 eV (1.3%) and at most 0.5 eV, which passes the limit of 3% that was set beforehand. Radicals' aren't checked.", "On 16 measured polarisabilities (of hydrides, halides, three metallocenes and OsO4), ωB97M-V is off by a mean of 0.31 Å³ (3.6%), which passes the limit of 6% that was set beforehand, as do its trends. It had no case like this one, so this counts as unchecked."], "vertical_ionisation_energy_eV": {"ωB97M-V": 7.7, "PBE0-D3(BJ)": 7.61, "r²SCAN-D4": 7.55, "B2GP-PLYP-D3(BJ)": 7.65, "CCSD(T)": 7.73}, "Hartree–Fock_orbitals_[binding_eV,kinetic_eV,electrons]": [[7.8, 14.5, 2, "moved to the ionisation energy"], [9.7, 40.6, 2], [10.7, 24.1, 2], [12.8, 31.5, 4], [13.2, 36.3, 2], [13.9, 29.4, 4], [14.8, 27.7, 2], [15.5, 26.2, 4], [15.6, 31.2, 2], [16.3, 24.5, 2], [17.2, 30.0, 2], [17.4, 23.1, 2], [19.7, 26.2, 2], [22.5, 37.2, 2], [22.6, 28.0, 2], [26.1, 33.8, 4], [27.9, 36.0, 2], [32.6, 44.2, 2], [305.7, 435.9, 10], [423.2, 602.0, 2]], "BEB_cross_section_Å²": {"8 eV": 0.111, "10 eV": 0.927, "12 eV": 2.01, "15 eV": 4.08, "20 eV": 8.61, "30 eV": 15.1, "50 eV": 20.2, "70 eV": 21.0, "100 eV": 20.1, "200 eV": 15.6, "500 eV": 8.98, "1000 eV": 5.4}, "its_peak": {"eV": 69, "Å²": 21.0}, "BEB_rate_coefficient_for_Maxwellian_electrons_m³_per_s": {"kT = 2 eV": {"value": 1.1e-15, "with_the_methods'_highest_and_lowest_ionisation_energies": [1.1e-15, 1.2e-15]}, "kT = 3 eV": {"value": 6.6e-15, "with_the_methods'_highest_and_lowest_ionisation_energies": [6.5e-15, 6.9e-15]}, "kT = 5 eV": {"value": 3.5e-14, "with_the_methods'_highest_and_lowest_ionisation_energies": [3.4e-14, 3.6e-14]}, "kT = 10 eV": {"value": 1.6e-13, "with_the_methods'_highest_and_lowest_ionisation_energies": [1.6e-13, 1.6e-13]}}, "on_G₀W₀'s_levels": {"G₀W₀_levels_[binding_eV,kinetic_eV,electrons,make-up]": [[7.7, 15.2, 2, "93% Te 5p"], [8.6, 42.8, 2, "65% N 2p"], [10.4, 25.3, 2, "43% Te 5p, 22% C 2p"], [12.0, 30.9, 4, "49% C 2p, 28% H 1s"], [12.3, 38.2, 2, "68% C 2p"], [13.0, 30.0, 4, "53% C 2p, 38% H 1s"], [13.9, 28.6, 2, "53% C 2p, 34% H 1s"], [14.3, 32.1, 2, "63% C 2p"], [14.4, 26.5, 4, "60% C 2p, 35% H 1s"], [15.2, 24.9, 2, "64% C 2p, 30% H 1s"], [15.8, 30.4, 2, "55% C 2p, 22% N 2p"], [16.0, 23.4, 2, "54% C 2p, 23% H 1s"], [17.8, 29.7, 2, "30% C 2p, 26% Te 5s"], [20.1, 26.9, 2, "22% Te 5s, 21% H 1s"], [20.1, 38.4, 2, "39% C 2s, 34% H 1s"], [22.7, 37.8, 2, "45% C 2s, 30% H 1s"], [22.9, 29.9, 2, "45% C 2s, 28% H 1s"], [24.4, 36.9, 2, "57% C 2s, 24% H 1s"], [27.5, 44.4, 2, "41% N 2s, 27% C 2s"], [279.7, 435.5, 10, "99% C 1s", "DFT's"], [392.1, 601.5, 2, "100% N 1s", "DFT's"]], "BEB_cross_section_Å²": {"8 eV": 0.124, "10 eV": 1.12, "12 eV": 2.34, "15 eV": 5.05, "20 eV": 10.4, "30 eV": 17.6, "50 eV": 22.9, "70 eV": 23.6, "100 eV": 22.4, "200 eV": 17.2, "500 eV": 9.86, "1000 eV": 5.92}, "its_peak": {"eV": 66, "Å²": 23.6}, "BEB_rate_coefficient_for_Maxwellian_electrons_m³_per_s": {"kT = 2 eV": 1.3e-15, "kT = 3 eV": 7.9e-15, "kT = 5 eV": 4.1e-14, "kT = 10 eV": 1.9e-13}, "agreement": "Its first level, at 7.67 eV, is 1% below ωB97M-V's vertical ionisation energy without its spin–orbit shift. Its peak is 13% above that on Hartree–Fock's levels, and its rate at kT = 3 eV is 21% above theirs."}, "in_ωB97M-V": {"dipole_moment_D": 1.41, "mean_polarisability_Å³": 16.8}, "atoms_in_ωB97X-D3(BJ)_Å": "Te 0.000 0.000 0.000; C 1.042 1.257 -1.365; H 0.562 1.249 -2.352; H 0.991 2.276 -0.954; H 2.095 0.959 -1.449; C -1.965 -1.716 -2.157; C -0.452 -1.843 -2.262; N 0.237 -1.752 -0.971; C 1.619 -2.233 -1.055; C 2.256 -2.503 0.300; H -2.269 -0.711 -1.828; H -2.361 -2.445 -1.433; H -2.429 -1.908 -3.137; H -0.057 -1.107 -2.993; H -0.210 -2.838 -2.675; H 2.259 -1.546 -1.648; H 1.586 -3.179 -1.624; H 1.623 -3.183 0.891; H 2.394 -1.578 0.879; H 3.244 -2.971 0.166", "run_times": ["ωB97X-D3(BJ) relaxations of a neutral species, with its vibrations, and its single points in four functionals and with spin–orbit coupling, and its ions at that structure, its Hartree–Fock orbitals and its dipole in small fields, in PySCF (20 atoms): 903 s on 8 vCPUs (AMD EPYC).", "ωB97X-D3(BJ) single points of a neutral and its cation, with the neutral's Hartree–Fock orbitals and G0W0 levels, in PySCF (20 atoms): 117 s on 8 vCPUs (AMD EPYC)."]}